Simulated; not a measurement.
{"material": "amorphous SiO₂/largely crystalline HfO₂ with an oxide layer of 50% Ta and 50% Y", "family": "dipole layers between amorphous silica and largely crystalline hafnia", "design": {"dopant": "Y", "codopant": "Ta", "share": 50}, "added_cations_1e14_per_cm2": {"Ta": 3.63, "Y": 3.63}, "method": "Learned potentials made this structure. NEP89 quenched the two films, and PET-MAD relaxed them, and then, with every mass set to 25 u, melted the middle of the stack at 5000 K, held it at 3200 K for 4.5 ps, cooled it to 1400 K in 9 ps and then to 100 K, and relaxed it. r²SCAN at 500 eV (PAW, Γ point, dipole correction) then relaxed it for up to 12 steps, towards 0.12 eV/Å. Atoms tagged 0 stayed where the potentials put them, and those tagged 2 moved as one body. The undoped stacks' and crystalline oxides' values were calculated beforehand in the DFT code, with the same PAW files. A threshold shift is the vacuum step of a blank, which is the same stack with a layer of HfO₂, less this stack's.", "check_against_measurements": "This method missed its check: for six elements, differences between mean shifts were 0.32 V off, where 0.25 was allowed and predicting no change gives 0.44. That supports a large change's direction, and not its size. The other quantities are unchecked. Measured with Y alone, in other stacks: −0.14 V for 0.1 nm of its oxide, and −0.22 V for 0.7 nm (Zheng et al., IEEE Transactions on Electron Devices, 2022).", "limits": "There is no silicon channel, gate metal or fixed charge, and the layer was put at the interface by hand. The potentials have no explicit long-range electrostatics. PET-MAD's energies favour large dipoles more than r²SCAN's do, so it probably exaggerates differences between layers. The slab's free faces can set its gap. The melt's height is fixed by an assumed volume for each oxide, which the added thickness mostly repeats.", "note": "This is one small glass. Its step scatters from glass to glass by 0.6 to 1.2 V, depending on the layer, so only the mean of many is a prediction. A state's shares are as the DFT code divides it among the atoms, and another division would give other shares.", "zero_of_the_shifts": "The blank only adds HfO₂ to HfO₂, which should shift nothing, yet its vacuum step lies 0.26 ± 0.05 V from that of the stack with no layer, for an unknown cause. So the zero of these shifts is unsure by about that much, and those from the blank were mostly more negative than the measured ones. This layer's mean shift is negative from the blank and positive from the stack with no layer, so the calculation doesn't show which way it moves a threshold.", "threshold_shift_of_all_cells_V": {"mean": -0.255, "standard_error": 0.076, "cells": 125, "mean_from_the_stack_with_no_layer": 0.014}, "r2SCAN": {"vacuum_step_hafnia_less_silica_eV": -1.208, "slab_gap_eV": 4.212, "highest_filled_state_shares": {"Si": 0.0, "O": 0.95, "Hf": 0.05, "Ta": 0.0, "Y": 0.0}, "lowest_empty_state_shares": {"Si": 0.0, "O": 0.46, "Hf": 0.36, "Ta": 0.02, "Y": 0.16}, "threshold_shift_V": -0.813, "largest_force_left_eV_per_angstrom": 0.103, "dopants": {"Ta": {"effective_coordination_number": 5.24, "oxygen_bond_angstrom": 1.947, "share_of_its_oxygens_on_Si": 0.26, "share_of_its_oxygens_on_Hf": 0.63}, "Y": {"effective_coordination_number": 5.09, "oxygen_bond_angstrom": 2.258, "share_of_its_oxygens_on_Si": 0.21, "share_of_its_oxygens_on_Hf": 0.74}}, "Si_O_Si_bridges": 43, "oxygens_on_one_Si": 10, "O_O_bonds": 0}, "structure_from_the_learned_potentials": {"cell_angstrom": [10.5, 10.5, 29.0], "elements": "Si O O Si O O Si O O O O O O O O O O O Si Si O Si O O O O Si Si O O Si O O Si Si O Si O Si Si O O O O Si Si O O O O O O O Si Si O O O Si Si Si O O Si O O O Si O O O Si O Hf Hf O Hf O O O Hf O O Hf O O O O O O Hf Hf Hf O O O O Hf O Hf Hf O O Hf Hf O O Hf O Hf Hf O Hf O Hf O Hf O O O O O Hf O O Hf O O O Hf O O O O O O O O O O O Hf O Hf Ta O Ta O O O Y O O O Y O Ta O O O O O Y O O O Ta Y", "tags": "110110010111001001101111011001000100010100000111100100100011011010001010111222122112212221121211222211121221122221121111221122121121211221221112111111111111111111111111", "positions_angstrom": [[5.142, 9.24, 10.618], [2.944, 6.542, 9.68], [6.627, 9.704, 5.211], [10.191, 1.174, 10.959], [6.605, 1.816, 12.768], [6.718, 4.893, 7.404], [4.509, 2.993, 8.118], [5.878, 2.933, 8.954], [7.6, 8.615, 7.502], [0.346, 0.155, 9.848], [5.764, 6.051, 11.053], [0.656, 0.93, 12.274], [5.556, 5.339, 5.067], [1.045, 4.351, 5.728], [3.942, 9.8, 9.687], [8.348, 3.036, 8.068], [1.243, 9.675, 5.342], [7.604, 4.406, 10.083], [1.386, 6.553, 10.287], [0.204, 8.68, 6.118], [6.146, 8.479, 9.618], [7.24, 0.513, 12.045], [3.327, 0.949, 13.954], [0.684, 7.966, 9.989], [4.457, 6.346, 7.187], [1.636, 4.5, 16.067], [4.746, 6.624, 12.201], [7.862, 9.688, 6.287], [9.864, 2.401, 6.031], [0.555, 5.243, 9.746], [4.021, 10.445, 8.227], [7.293, 3.114, 5.619], [2.915, 6.08, 5.094], [0.938, 3.648, 9.669], [3.371, 5.82, 8.25], [4.822, 3.277, 6.538], [7.117, 3.914, 8.648], [8.618, 0.954, 11.268], [1.555, 5.878, 5.984], [7.333, 5.782, 10.834], [3.652, 4.265, 8.667], [3.831, 10.454, 5.107], [1.917, 5.953, 7.565], [3.85, 1.557, 8.317], [6.113, 4.17, 6.066], [2.871, 4.006, 12.122], [8.012, 6.85, 9.815], [6.903, 8.24, 15.645], [5.975, 0.029, 11.103], [1.891, 1.73, 5.96], [5.171, 9.845, 7.246], [2.264, 3.598, 10.653], [8.015, 0.734, 6.776], [0.844, 2.901, 6.464], [7.785, 4.712, 13.775], [9.223, 9.119, 5.609], [2.683, 10.059, 7.392], [0.941, 3.118, 8.078], [10.444, 9.198, 9.277], [7.638, 8.28, 9.091], [2.395, 0.167, 5.905], [4.509, 8.192, 11.696], [7.905, 5.708, 12.377], [8.362, 2.306, 6.597], [0.478, 1.582, 14.883], [4.749, 7.971, 5.188], [0.517, 7.113, 5.726], [4.431, 6.442, 5.573], [8.854, 9.193, 9.61], [0.293, 8.938, 7.725], [10.369, 2.685, 10.41], [5.069, 9.499, 5.646], [5.58, 1.05, 15.158], [5.527, 2.122, 19.492], [0.372, 0.742, 16.783], [3.83, 9.148, 22.113], [4.947, 7.399, 22.402], [6.312, 0.396, 23.874], [5.101, 7.354, 20.274], [3.828, 5.653, 22.114], [4.945, 0.398, 22.4], [6.297, 4.067, 14.133], [9.967, 5.523, 18.376], [7.61, 9.142, 23.503], [3.83, 2.15, 22.112], [0.748, 9.495, 17.903], [9.08, 5.645, 22.114], [6.356, 2.142, 21.916], [8.755, 0.392, 23.925], [7.18, 9.219, 18.665], [8.189, 8.828, 16.942], [2.362, 9.146, 23.507], [0.911, 5.665, 19.682], [3.506, 3.9, 23.926], [10.335, 3.873, 20.284], [2.271, 0.626, 19.907], [8.754, 3.891, 23.924], [4.944, 3.901, 22.4], [8.759, 7.394, 23.931], [7.607, 2.141, 23.5], [2.26, 8.466, 17.07], [1.64, 7.349, 15.471], [1.67, 3.816, 13.186], [2.359, 2.148, 23.502], [3.085, 3.673, 17.109], [1.063, 3.899, 23.876], [9.081, 9.142, 22.113], [1.269, 9.402, 19.901], [0.058, 5.753, 14.476], [10.199, 7.394, 22.405], [10.195, 3.893, 22.401], [1.11, 9.137, 21.923], [7.61, 5.643, 23.503], [10.1, 0.218, 20.313], [4.994, 8.83, 18.921], [3.511, 7.401, 23.933], [1.199, 2.264, 19.731], [1.633, 6.557, 17.874], [3.555, 5.521, 12.281], [4.656, 1.997, 17.77], [6.358, 9.14, 21.919], [6.318, 7.394, 23.876], [3.876, 0.863, 16.171], [5.321, 0.216, 20.141], [6.313, 3.897, 23.874], [2.359, 5.649, 23.506], [5.479, 7.283, 17.768], [1.106, 2.142, 21.918], [7.446, 1.92, 19.196], [0.236, 3.658, 14.53], [6.357, 5.644, 21.918], [9.775, 8.138, 13.47], [1.107, 5.642, 21.92], [9.685, 4.181, 16.332], [2.212, 1.783, 17.143], [3.505, 0.4, 23.924], [9.079, 2.141, 22.11], [7.8, 5.853, 14.918], [1.068, 7.393, 23.881], [1.064, 0.398, 23.875], [0.254, 7.492, 20.272], [5.473, 5.629, 19.152], [4.956, 3.908, 20.208], [10.195, 0.393, 22.401], [5.227, 2.456, 13.911], [9.048, 10.491, 16.483], [0.854, 7.323, 13.601], [1.901, 10.12, 15.716], [10.358, 1.987, 18.268], [7.129, 4.988, 18.504], [5.835, 6.186, 15.823], [4.099, 3.009, 12.461], [1.269, 6.536, 11.926], [5.424, 6.806, 13.668], [7.82, 10.484, 20.225], [2.928, 8.501, 19.099], [1.634, 0.308, 13.782], [7.517, 9.792, 13.008], [4.52, 5.014, 17.451], [9.57, 7.449, 16.627], [8.946, 3.628, 13.647], [1.834, 9.012, 13.302], [7.606, 7.84, 13.629], [3.988, 3.042, 15.395], [2.17, 3.931, 19.081], [4.077, 9.541, 17.088], [0.202, 5.917, 16.559], [8.82, 3.658, 18.378]]}, "structure_after_r2SCAN": {"cell_angstrom": [10.5, 10.5, 29.0], "elements": "Si O O Si O O Si O O O O O O O O O O O Si Si O Si O O O O Si Si O O Si O O Si Si O Si O Si Si O O O O Si Si O O O O O O O Si Si O O O Si Si Si O O Si O O O Si O O O Si O Hf Hf O Hf O O O Hf O O Hf O O O O O O Hf Hf Hf O O O O Hf O Hf Hf O O Hf Hf O O Hf O Hf Hf O Hf O Hf O Hf O O O O O Hf O O Hf O O O Hf O O O O O O O O O O O Hf O Hf Ta O Ta O O O Y O O O Y O Ta O O O O O Y O O O Ta Y", "tags": "110110010111001001101111011001000100010100000111100100100011011010001010111222122112212221121211222211121221122221121111221122121121211221221112111111111111111111111111", "positions_angstrom": [[5.238, 9.301, 10.612], [2.992, 6.584, 9.658], [6.627, 9.704, 5.211], [10.33, 1.217, 10.918], [6.831, 1.911, 12.61], [6.718, 4.893, 7.404], [4.509, 2.993, 8.118], [5.876, 2.94, 8.954], [7.6, 8.615, 7.502], [0.438, 0.194, 9.789], [5.934, 6.141, 11.084], [0.814, 0.99, 12.215], [5.556, 5.339, 5.067], [1.045, 4.351, 5.728], [4.002, 9.794, 9.686], [8.348, 3.036, 8.068], [1.243, 9.675, 5.342], [7.623, 4.398, 10.077], [1.446, 6.604, 10.274], [0.204, 8.68, 6.118], [6.244, 8.484, 9.666], [7.37, 0.56, 11.915], [3.615, 1.151, 13.711], [0.746, 8.018, 9.993], [4.457, 6.346, 7.187], [2.011, 4.634, 15.988], [4.928, 6.721, 12.232], [7.862, 9.688, 6.287], [9.864, 2.401, 6.031], [0.605, 5.296, 9.74], [4.021, 10.445, 8.227], [7.293, 3.114, 5.619], [2.915, 6.08, 5.094], [1.015, 3.706, 9.66], [3.371, 5.82, 8.25], [4.822, 3.277, 6.538], [7.117, 3.914, 8.648], [8.764, 0.964, 11.172], [1.555, 5.878, 5.984], [7.472, 5.812, 10.78], [3.652, 4.265, 8.667], [3.831, 10.454, 5.107], [1.917, 5.953, 7.565], [3.85, 1.557, 8.317], [6.113, 4.17, 6.066], [3.081, 4.127, 12.055], [8.118, 6.827, 9.692], [7.28, 8.32, 15.561], [6.066, 0.13, 10.999], [1.891, 1.73, 5.96], [5.171, 9.845, 7.246], [2.35, 3.704, 10.645], [8.015, 0.734, 6.776], [0.844, 2.901, 6.464], [8.08, 4.781, 13.667], [9.223, 9.119, 5.609], [2.683, 10.059, 7.392], [0.941, 3.118, 8.078], [10.494, 9.233, 9.271], [7.708, 8.287, 9.076], [2.395, 0.167, 5.905], [4.653, 8.278, 11.736], [8.158, 5.767, 12.27], [8.362, 2.306, 6.597], [0.828, 1.717, 14.841], [4.749, 7.971, 5.188], [0.517, 7.113, 5.726], [4.431, 6.442, 5.573], [8.907, 9.212, 9.61], [0.293, 8.938, 7.725], [10.471, 2.741, 10.416], [5.069, 9.499, 5.646], [5.843, 1.128, 14.961], [5.963, 2.27, 19.354], [0.769, 0.856, 16.718], [4.4, 9.32, 21.998], [5.517, 7.572, 22.286], [6.882, 0.569, 23.759], [5.626, 7.526, 20.163], [4.398, 5.825, 21.998], [5.515, 0.571, 22.284], [6.605, 4.128, 14.022], [10.446, 5.676, 18.321], [8.181, 9.314, 23.387], [4.4, 2.323, 21.996], [1.222, 9.617, 17.79], [9.65, 5.818, 21.998], [6.926, 2.315, 21.8], [9.325, 0.565, 23.809], [7.615, 9.366, 18.564], [8.574, 8.939, 16.829], [2.932, 9.319, 23.391], [1.417, 5.816, 19.585], [4.076, 4.072, 23.81], [10.841, 4.023, 20.181], [2.748, 0.782, 19.775], [9.325, 4.063, 23.808], [5.514, 4.073, 22.284], [9.33, 7.566, 23.815], [8.177, 2.314, 23.385], [2.738, 8.601, 16.962], [1.96, 7.512, 15.406], [1.965, 3.858, 13.178], [2.929, 2.321, 23.386], [3.471, 3.823, 17.019], [1.633, 4.071, 23.76], [9.651, 9.314, 21.998], [1.753, 9.551, 19.785], [0.391, 5.888, 14.435], [10.769, 7.566, 22.29], [10.765, 4.066, 22.285], [1.68, 9.31, 21.807], [8.18, 5.815, 23.387], [10.616, 0.407, 20.19], [5.436, 9.007, 18.83], [4.081, 7.573, 23.817], [1.64, 2.392, 19.582], [2.115, 6.698, 17.775], [3.694, 5.668, 12.264], [5.052, 2.131, 17.656], [6.928, 9.312, 21.803], [6.888, 7.566, 23.76], [4.222, 1.01, 16.072], [5.824, 0.383, 20.04], [6.883, 4.069, 23.758], [2.929, 5.821, 23.39], [5.78, 7.447, 17.648], [1.676, 2.315, 21.802], [7.876, 2.088, 19.046], [0.527, 3.789, 14.501], [6.927, 5.816, 21.802], [10.02, 8.3, 13.504], [1.678, 5.815, 21.804], [10.052, 4.345, 16.283], [2.582, 1.946, 17.118], [4.075, 0.572, 23.809], [9.649, 2.314, 21.994], [8.13, 5.93, 14.792], [1.638, 7.566, 23.766], [1.634, 0.571, 23.76], [0.758, 7.652, 20.169], [5.943, 5.805, 19.033], [5.514, 4.078, 20.092], [10.765, 0.565, 22.285], [5.47, 2.568, 13.745], [9.472, 10.58, 16.379], [1.107, 7.487, 13.558], [2.355, 10.304, 15.615], [10.733, 2.14, 18.154], [7.579, 5.272, 18.231], [6.223, 6.254, 15.799], [4.39, 3.208, 12.282], [1.387, 6.601, 11.903], [5.65, 6.869, 13.678], [8.312, 10.663, 20.093], [3.385, 8.632, 19.006], [1.934, 0.475, 13.676], [7.61, 9.812, 12.85], [4.943, 5.117, 17.378], [9.948, 7.567, 16.584], [9.267, 3.722, 13.573], [2.095, 9.156, 13.239], [7.86, 7.902, 13.53], [4.322, 3.157, 15.29], [2.648, 4.078, 18.994], [4.504, 9.733, 17.021], [0.629, 6.076, 16.502], [9.24, 3.849, 18.299]]}, "run_times": ["melt and quench of 2 cells with the learned potential PET-MAD, 64 runs (168 atoms): 2,266 to 6,217 s each on 4 vCPUs (AMD EPYC, Intel Xeon).", "r²SCAN relaxation, 128 runs (168 atoms): 132 to 744 s each on 16 vCPUs (AMD EPYC, Intel Xeon).", "HSE06 single point, 4 runs (168 atoms): 416 to 631 s each on 16 vCPUs (AMD EPYC)."]}